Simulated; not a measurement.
{"formula": "Bi2W2O9", "space_group": "Pbcn", "property": "point defect", "of": {"defect": "interstitial Bi"}, "method": {"name": "r²SCAN supercell at one k-point, searched from several starting structures in PBEsol, relaxed in VASP, given its energies by single points in our DFT code, corrected for its size, and set against HSE06's band edges", "program": "VASP 6.6.1 for the supercells' structures, with our DFT code for their energies, our DFT code for the band edges and the permittivity, and pydefect 0.10.1 for the correction", "known_error": "This sort of defect wasn't checked systematically, but donors' levels deeper than 0.1 eV were 0.4 eV from measured ones on average, and anion vacancies' 0.6 eV; formation energies were 0.5 eV off for Schottky and Frenkel pairs, nearly all in halides, and a like calculation of neutral oxygen vacancies was 0.8 eV off. All those tests but the oxygen vacancies' had VASP's energies for the supercells, and not our DFT code's. The cells weren't relaxed again in our DFT code, which would usually change the energies only slightly."}, "notes": ["Charges from +3 to −1 were calculated, in a supercell of 208 atoms whose images lie 10.9 Å apart. There, at one mean-value k-point, away from Γ, VASP relaxed 19 defect structures with PBEsol, and then, with r²SCAN, the best at each charge that the defect held. A relaxation stops, often at its first step in the second functional, once it is predicted to gain under 4 meV more in the first or 8 meV in the second, and that gain is counted. One that runs out of steps may have up to 50 meV left. The size correction (after Kumagai and Oba) uses a static permittivity of 31 to 56 by axis.", "Each charge's spin was chosen at a k-point that splits degenerate levels, and in PBEsol unless another came close there, so a higher one may be the true one. Only its likeliest places were calculated, so a lower one may have been missed. Only the nearest neighbours are listed, so longer bonds may be left out. In such a compound of Bi and W, HSE06's gap may be too wide as well as too narrow, and the levels' depths err with it. The edges' error also passes into the formation energies of charged states, and of those with a shallow or localised carrier."], "caution": "Some of these results are doubtful; see the notes after them.", "values": {"host_band_gap_eV": 3.57, "stable_charges": null, "transition_levels": [{"charges": "+3/+1", "above_valence_band_eV": 2.53, "below_conduction_band_eV": 1.04}, {"charges": "+1/0", "above_valence_band_eV": null, "below_conduction_band_eV": null}], "formation_energy_with_fermi_level_at_valence_band_top_eV": {"+3": -6.32, "+1": -1.27, "0": null}, "formation_energy_with_fermi_level_in_mid_gap_eV": -0.97, "growth_for_these_energies": {"favours_the_defect": "most", "chemical_potentials_from_elements_at_0_K_eV": {"Bi": 0.0}, "in_equilibrium_with": ["elemental Bi"]}, "opposite_growth": {"chemical_potentials_from_elements_at_0_K_eV": {"Bi": -2.05}, "in_equilibrium_with": ["O₂ gas at 1000 K and 1 bar", "solid WO₃ from the Materials Project"], "adds_to_formation_energy_eV": 2.05}, "unpaired_electrons": {"+3": 0, "+1": 0, "0": 1}}, "structure": {"cell": {"a": 23.836, "b": 5.436, "c": 5.458}, "sites": [["Bi", "8d", 0.1963, 0.2282, 0.1342], ["W", "8d", 0.0764, 0.2543, 0.6666], ["O", "4c", 0, 0.6911, 0.25], ["O", "8d", 0.0655, 0.0424, 0.4254], ["O", "8d", 0.0879, 0.4694, 0.9937], ["O", "8d", 0.1515, 0.1809, 0.7268], ["O", "8d", 0.2498, 0.012, 0.4141]], "relaxed_in": "r²SCAN", "starting_structure": "a measured one from the Crystallography Open Database"}, "ground_state": {"method": "r²SCAN", "program": "our DFT code", "energy_above_hull_meV_per_atom": 0, "magnetic_order": "none"}, "notes_on_the_results": {"notes": ["Aligned by the mean electrostatic potential, HSE06's valence-band top lies 0.51 eV below r²SCAN's, and its conduction-band bottom 0.33 eV above r²SCAN's, whose gap is 2.73 eV with the supercell's settings. These values leave out spin–orbit coupling, which narrows the ground state's gap by 0.09 eV. Unless it is said below, a deep level stays put while those edges move, so its depth changes by that edge's shift.", "The formation energies and levels are from single points in our DFT code with r²SCAN, at the same k-point, on the structures that VASP relaxed: the perfect cell's and the defect's at charges of +3, +2, +1, 0 and −1. The elements' energies are our DFT code's too, as the chemical potentials are. The structures, the spins, the orbitals that decide which states count, the trapped electron's binding and the relaxation that follows a capture are VASP's. So are r²SCAN's own gap and band edges above.", "The level (+3/+1) is where those two charges cross, but the charge +2 may be stable between them, since the search for a trapped electron found only one that has at most a quarter of its orbital on any one atom, and whose depth this method can't give. Such a carrier can still be a small polaron that one atom shares with its neighbours. By r²SCAN or r²SCAN+rVV10, with the self-interaction taken out, most that we examined had over two thirds of their orbital on seven atoms. The charge of +1 may not be stable at all, since the state at a charge of +2 may lie lower. It isn't clear whether one of its orbitals shifts with a band edge from r²SCAN to HSE06, which leaves its donor level (between 0.26 and 0.59 eV below the conduction-band bottom) and its acceptor level (between 2.99 and 3.32 eV above the valence-band top) unsettled.", "At a charge of +3, it has 8 O at 2.32 to 2.80 Å. At a charge of +1, it has 8 O at 2.25 to 2.68 Å. At a charge of −1, it has 7 O at 2.34 to 2.84 Å.", "At a charge of −1 the defect can capture a hole from the valence-band top, which frees 2.67 eV. Its luminescence isn't settled, since its level (0/−1) turns on whether one of its orbitals moves with a band edge, which is in doubt, so these numbers are only for information. The atoms then move, by 3.8 amu^½ Å in mass-weighted distance, and give 0.46 eV to phonons, so the emission peaks at 2.21 eV. Of that relaxation, 0.12 eV is the correction for the cell's size, mostly for the ions' polarisation beyond it. The motion and its forces are only those within the cell. By the forces that set off that motion, the phonons' mean energy is 47 meV, and so the Huang–Rhys factor is 9.9. That makes the band 0.35 eV wide at half its height in the cold, and 0.41 eV at 300 K. The two states' parabolas cross 2.6 eV up, which is the classical barrier to capture without light. Any error in HSE06's gap passes into these energies. This capture is at the level (0/−1), 2.67 eV above the valence-band top and 0.90 eV below the conduction-band bottom. That isn't among the levels above, since the state at a charge of 0 misses being stable by 0.32 eV where it comes nearest. In that state, with one unpaired electron and 86% of the atoms' spin on eight W, it has 7 O at 2.28 to 2.77 Å.", "The search stops at a charge of +3, though the defect has more electrons to lose. So a level may be missing, and the formation energy too high where the Fermi level is low.", "These further numbers aren't settled. A state at a charge of +2 isn't counted, since a carrier might trap itself more deeply. If it is counted, then by r²SCAN's own states, at +3, +2, +1, 0 and −1, the metastable (+3/+2) lies 0.97 eV below the conduction-band bottom. At a charge of +2 the search for a trapped electron found one that is bound by 0.93 eV, but only 21% of it lies on its leading atom. The distortion that traps the electron costs 0.96 eV, so that its light would peak at 1.68 eV.", "The charge 0 misses being stable by 0.32 eV. But its electron is taken to move with the conduction-band bottom from r²SCAN to HSE06, which adds 0.33 eV, while those at −1 aren't, in much the same structure. So it may be stable, and its energy and levels aren't settled. Whether a charge more negative than 0 is stable isn't known, since that turns on an energy that this method can't give.", "These numbers aren't settled, and are only for information. The charges that came out stable are +3, +1 and −1. With the Fermi level at the valence-band top, the formation energy came out at 2.04 eV at a charge of 0 and 4.71 eV at −1. Counted from the valence-band top, the runs put the level (+1/−1) at 2.99 eV.", "O₂ is taken as no richer than at 1000 K and 1 bar, and all else is at 0 K. With the Fermi level less than 2.11 eV above the valence-band top its energy is below zero, so it would form until it had pushed the Fermi level back.", "The remaining notes are on the crystal's structure and ground state.", "The crystal's relaxation began in space group Pna2_1 with 52 atoms in the primitive cell, and ended within 0.03 Å of the higher symmetry of space group Pbcn.", "Without spin–orbit coupling, a wide gap in r²SCAN of an oxide of Bi is typically within about 10% of the measured edge of absorption."]}, "run_times": {"this_property": ["Our DFT code, r²SCAN single point, 5 runs: from 45 s (52 atoms, 18 k-points) to 13 min (209 atoms, 1 k-point, charged cell) on 4 vCPUs, summing to 39 min.", "Our DFT code, r²SCAN single point, 3 runs: from 35 s (52 atoms, 50 k-points) to 3.9 min (209 atoms, 1 k-point, spin-polarised, charged cell) on 16 vCPUs, summing to 7.0 min.", "Our DFT code, HSE06 single point with band energies (52 atoms, 18 k-points, bands at 4 k-points): 6.8 min on 32 vCPUs (AMD EPYC).", "Our DFT code, r²SCAN single point with band energies (52 atoms, 30 k-points, bands at 4 k-points): 36 s on 16 vCPUs (AMD EPYC).", "Our DFT code, r²SCAN DFPT Γ-point phonons, permittivity and Born charges with their ground state (52 atoms, 24 k-points, further k-points of its own for the field's response): 12 min on 16 vCPUs (AMD EPYC).", "pydefect, finite-size charge corrections, 30 runs: 3 to 7 s each on 4 vCPUs, summing to 2.0 min.", "Its runs, timed or not, include those on the perfect crystal, and any on an element, but not those behind its hull of competing phases."]}}